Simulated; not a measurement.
{"property": "how strain changes a point defect's energies", "host": "zinc-blende CdTe", "formula": "CdTe", "defect": "Hf on a site of Cd", "symbol": "Hf_Cd", "method": "Plane-wave PAW DFT, in a supercell of 256 sites with one k-point away from Γ, Gaussian smearing of 0.01 eV and no symmetry, at 0 K and without vibrations, dispersion or spin–orbit coupling. Each charge starts from its own lowest site, structure and spin, which a search of many sites, rebonded shapes and random moves had found in r²SCAN and HSE06, without strain. Other low shapes or spins were tried again here, and any that came lower was taken. HSE06 relaxed the atoms to 0.005 eV/Å without strain, and to 0.01 at each strain of the series. DD-r²SCAN and r²SCAN each moved the atoms again, without strain. Each method has its own lattice and elastic constants, and its cutoff's middle is 390 eV in HSE06, 450 eV in DD-r²SCAN and 450 eV in r²SCAN. DD-r²SCAN is a dielectric-dependent global hybrid on r²SCAN, whose 13.3% of exact exchange is the inverse of r²SCAN's optical permittivity. Each relaxed cell was searched for lower electronic states, with an open shell's net spin held. A strained one starts from the unstrained structure and magnetic order, so another form may come lower under strain. Dipoles come from the stress less the perfect supercell's, averaged over the defect's own symmetry. Charged formation energies have Kumagai and Oba's correction, with r²SCAN's static permittivity and its slope in the strain. Their dipoles take the band edge's own slope, in place of the program's estimated offset.", "known_error": "Against measurements, and as a share of their mean size, HSE06 missed the volumes of 12 dopants in Si, Ge, GaAs and diamond by 20% on average, the pressure shifts of 16 levels in Si, Ge, GaAs and InP by 19%, and the traceless dipoles of 6 defects in Si and diamond by 26%, with every clear sign right. Most of those levels' shifts are largely the band's own. No other host was checked, and so no oxide or nitride.", "definitions": "Strain and stress are positive in tension. The conventional cell's a lies along x and its b in the plane of x and y, and tensors are listed as xx, yy, zz, yz, xz and xy. The elastic dipole is minus the formation energy's slope in the strain, with the atoms' chemical potentials fixed. The relaxation volume is that energy's slope in the pressure, where 1 Å³ is 6.24 meV/GPa. It's the crystal's change of volume at a fixed number of sites. An atom's listed neighbours are only its nearest, and may leave out bonds that are over about a tenth longer. A charged defect's values depend on where its electrons go, and have the Fermi level tied to the valence band's top unless they name the conduction band. Where a strain splits either edge, dipoles and slopes take its mean, while the series takes the highest valence state and the lowest conduction one. Under biaxial strain the crystal is a film on the named plane with a free face, and under uniaxial stress a bar along the named direction with free sides, both by linear elasticity. Planes or directions that are alike in HSE06 are listed apart where another method tells them apart. They may be alike only by chance. Otherwise that method's state has less symmetry, or a slight distortion was averaged away in HSE06, and then which of them is singled out is arbitrary. Slopes are for the printed orientation under each equivalent plane or direction. The series takes at each sign the one that lowers the energy most, as if the defect could turn. Each charge is oriented and turned by itself, so the difference of two charges' printed slopes needn't be a level's.", "notes": [], "host_crystal": {"space_group": "F-43m", "a_b_c_Å": {"HSE06": [6.564, 6.564, 6.564], "DD-r²SCAN": [6.542, 6.542, 6.542], "r²SCAN": [6.557, 6.557, 6.557]}, "volume_per_atom_Å3": {"HSE06": 35.35, "DD-r²SCAN": 34.99, "r²SCAN": 35.25}, "bulk_modulus_GPa": {"HSE06": 40, "DD-r²SCAN": 42, "r²SCAN": 40}, "elastic_constants_in_HSE06_GPa": {"C11": 52, "C12": 33, "C44": 20}, "band_gap_eV": {"HSE06": 1.5, "DD-r²SCAN": 1.83, "r²SCAN": 1.17}, "gap_under_pressure_meV_per_GPa": {"HSE06": 86.0, "DD-r²SCAN": 83.7, "r²SCAN": 79.7}, "dipole_to_add_per_unit_charge_for_the_conduction_band_in_HSE06_eV": [3.4, 3.4, 3.4, 0.0, 0.0, 0.0]}, "states": [{"charge": 2, "net_spin_μB": 0, "structure_in_HSE06": {"point_group_within_0.04_Å": "-43m", "in_words": "One Hf has 4 Te at 2.75 to 2.76 Å, and lies on a site of Cd, which in the perfect crystal has 4 neighbours at a mean 2.84 Å.", "nearest_atoms_Å": ["Hf 0.00 0.00 0.00", "Te -1.59 -1.59 -1.59", "Te 1.59 1.59 -1.59", "Te 1.59 -1.59 1.59", "Te -1.59 1.59 1.59"]}, "Bader_charges_and_volumes_in_HSE06": "Hf +1.86 e and 19.0 Å³; the perfect host's Cd +0.63 e and 24.9 Å³; the perfect host's Te -0.63 e and 45.7 Å³", "elastic_dipole_eV": {"HSE06": [4.5, 4.5, 4.5, 0.0, 0.0, 0.0], "DD-r²SCAN": [4.6, 4.6, 4.6, 0.0, 0.0, 0.0], "r²SCAN": [4.3, 4.3, 4.3, 0.0, 0.0, 0.0]}, "relaxation_volume_Å3": {"HSE06": 18.3, "DD-r²SCAN": 17.5, "r²SCAN": 17.1}, "relaxation_volume_with_the_Fermi_level_at_the_conduction_band_Å3": {"HSE06": 45.8, "DD-r²SCAN": 44.3, "r²SCAN": 42.6}, "slopes_of_the_formation_energy": {"meV_per_%_of_biaxial_strain": {"(0 0 1), (0 1 0), (1 0 0)": {"HSE06": -32, "DD-r²SCAN": -30, "r²SCAN": -28}}, "meV_per_%_of_strain_under_uniaxial_stress": {"[1 1 0], [1 -1 0], [1 0 -1], [0 1 1], [0 1 -1], [1 0 1]": {"HSE06": -16, "DD-r²SCAN": -15, "r²SCAN": -14}}}}, {"charge": 1, "net_spin_μB": 1, "structure_in_HSE06": {"point_group_within_0.04_Å": "-42m", "in_words": "One Hf has 4 Te at 2.81 Å, and lies on a site of Cd, which in the perfect crystal has 4 neighbours at a mean 2.84 Å. The largest moments, in μB, are 0.73 on Hf.", "nearest_atoms_Å": ["Hf 0.00 0.00 0.00", "Te -1.61 -1.61 -1.64", "Te 1.61 1.61 -1.64", "Te 1.61 -1.61 1.64", "Te -1.61 1.61 1.64"]}, "Bader_charges_and_volumes_in_HSE06": "Hf +1.63 e and 21.3 Å³", "elastic_dipole_eV": {"HSE06": [1.8, 1.8, 2.5, 0.0, 0.0, 0.0], "DD-r²SCAN": [1.9, 1.9, 2.7, 0.0, 0.0, 0.0], "r²SCAN": [2.4, 1.2, 2.4, 0.0, 0.0, 0.0]}, "relaxation_volume_Å3": {"HSE06": 8.3, "DD-r²SCAN": 8.2, "r²SCAN": 7.8}, "relaxation_volume_with_the_Fermi_level_at_the_conduction_band_Å3": {"HSE06": 22.1, "DD-r²SCAN": 21.6, "r²SCAN": 20.6}, "slopes_of_the_formation_energy": {"meV_per_%_of_biaxial_strain": {"(0 0 1)": {"HSE06": -3, "DD-r²SCAN": -2, "r²SCAN": -4}, "(0 1 0)": {"HSE06": -20, "DD-r²SCAN": -20, "r²SCAN": -31}, "(1 0 0)": {"HSE06": -20, "DD-r²SCAN": -20, "r²SCAN": -4}}, "meV_per_%_of_strain_under_uniaxial_stress": {"[1 1 0], [1 -1 0]": {"HSE06": -2, "DD-r²SCAN": -1, "r²SCAN": -2}, "[1 0 -1], [1 0 1]": {"HSE06": -10, "DD-r²SCAN": -10, "r²SCAN": -16}, "[0 1 1], [0 1 -1]": {"HSE06": -10, "DD-r²SCAN": -10, "r²SCAN": -2}}}}], "levels": [{"transition": "(+2/+1)", "above_the_valence_band_eV": {"HSE06": 1.21, "DD-r²SCAN": 1.29, "r²SCAN": 1.02}, "growth_of_its_distance_from_the_valence_band_meV_per_GPa": {"HSE06": -62, "DD-r²SCAN": -58, "r²SCAN": -58}, "growth_of_its_distance_from_the_conduction_band_meV_per_GPa": {"HSE06": 148, "DD-r²SCAN": 142, "r²SCAN": 137}}], "agreement_of_the_methods": "Each of the defect's volumes and slopes has 3 methods. Of the 12 that aren't close to zero, they agree on every sign, and their range is a median 9% of the largest size. They agree on the order of the charges' volumes.", "series_in_HSE06": {"hydrostatic_pressure": {"volume_change_%": [-1.5, 0.0, 1.5], "pressure_GPa": [0.61, 0.0, -0.57], "band_gap_eV": [1.552, 1.501, 1.45], "charge_+2": {"change_in_formation_energy_meV": [69, 0, -68], "the_same_at_the_conduction_band_meV": [172, 0, -169], "mean_distance_from_Hf_to_its_4_nearest_Te_Å": [2.749, 2.756, 2.763]}, "charge_+1": {"change_in_formation_energy_meV": [32, 0, -30], "the_same_at_the_conduction_band_meV": [83, 0, -81], "mean_distance_from_Hf_to_its_4_nearest_Te_Å": [2.799, 2.807, 2.816]}, "(+2/+1)_above_the_valence_band_eV": [1.178, 1.215, 1.252]}, "biaxial_strain_on_(0 0 1)_unless_another_is_named": {"strain_%": [-2.0, -1.0, 0.0, 1.0, 2.0], "stress_GPa": [-0.88, -0.43, 0.0, 0.41, 0.79], "volume_change_per_unit_strain": 0.7, "band_gap_eV": [1.487, 1.497, 1.501, 1.427, 1.356], "rise_of_the_valence_top_beyond_its_mean_slope_meV": [56, 27, 0, 48, 92], "what_spin–orbit_coupling_would_add_to_that_rise_meV": [2, 1, 0, -23, -43], "charge_+2": {"change_in_formation_energy_meV": [167, 83, 0, 63, 113], "the_same_at_the_conduction_band_meV": [140, 76, 0, -84, -176], "mean_distance_from_Hf_to_its_4_nearest_Te_Å": [2.75, 2.753, 2.756, 2.759, 2.763]}, "charge_+1": {"plane": ["(0 0 1)", "(0 0 1)", null, "(0 1 0)", "(0 1 0)"], "change_in_formation_energy_meV": [58, 29, 0, 24, 38], "the_same_at_the_conduction_band_meV": [44, 25, 0, -49, -107], "mean_distance_from_Hf_to_its_4_nearest_Te_Å": [2.801, 2.804, 2.807, 2.812, 2.817]}, "(+2/+1)_above_the_valence_band_eV": [1.105, 1.16, 1.215, 1.176, 1.139]}, "uniaxial_stress_along_[1 1 0]_unless_another_is_named": {"strain_%": [-1.0, 0.0, 1.0], "stress_GPa": [-0.42, 0.0, 0.41], "volume_change_per_unit_strain": 0.35, "band_gap_eV": [1.472, 1.501, 1.464], "rise_of_the_valence_top_beyond_its_mean_slope_meV": [40, 0, 24], "what_spin–orbit_coupling_would_add_to_that_rise_meV": [-18, 0, -5], "charge_+2": {"change_in_formation_energy_meV": [94, 0, 31], "the_same_at_the_conduction_band_meV": [37, 0, -43], "mean_distance_from_Hf_to_its_4_nearest_Te_Å": [2.754, 2.756, 2.757]}, "charge_+1": {"direction": ["[1 1 0]", null, "[1 0 -1]"], "change_in_formation_energy_meV": [40, 0, 12], "the_same_at_the_conduction_band_meV": [12, 0, -24], "mean_distance_from_Hf_to_its_4_nearest_Te_Å": [2.806, 2.807, 2.81]}, "(+2/+1)_above_the_valence_band_eV": [1.161, 1.215, 1.196]}}, "run_times": ["HSE06 relaxation and search for lower states of the perfect supercell, in the DFT code (256 atoms): 171 s on one H100.", "HSE06 relaxation and search for lower states, in the DFT code, 2 runs (256 atoms): 191 to 1,046 s each on one H100.", "HSE06 relaxations and searches for lower states under strain of the perfect supercell, in the DFT code, 5 runs (256 atoms): 313 to 651 s each on one H100.", "HSE06 relaxations and searches for lower states under strain, in the DFT code, 2 runs (256 atoms): 1,371 to 6,011 s each on one H100.", "r²SCAN relaxation and search for lower states of the perfect supercell, in the DFT code (256 atoms): 874 s on 32 vCPUs (Intel Xeon).", "r²SCAN relaxation, in the DFT code, 2 runs (256 atoms): 1,557 to 1,601 s each on 32 vCPUs (AMD EPYC 9755).", "DD-r²SCAN relaxation and search for lower states of the perfect supercell, in the DFT code (256 atoms): 246 s on one H100.", "DD-r²SCAN relaxation and search for lower states, in the DFT code, 2 runs (256 atoms): 267 to 1,074 s each on one H100.", "r²SCAN relaxation and search for lower states, in the DFT code, 2 runs (256 atoms): 1,692 to 8,050 s each on 32 vCPUs (Intel Xeon 6975P-C, Intel Xeon Platinum 8488C)."]}